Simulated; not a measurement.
{"formula": "Cs2Cu2AuI6", "space_group": "C2/m", "property": "band gap", "method": {"name": "HSE06, without phonons or spin–orbit coupling, but for the values that name the coupling", "program": "dft", "known_error": "We have no test on such magnets, and in our tests on 44 magnetic insulators of 3d metals HSE06 missed the measured gap by 0.7 eV on average."}, "notes": ["Whether the gap is direct is judged in the zone of the magnetic cell, which is twice as large as the crystal's primitive cell and folds its bands.", "That is with the moments along c, and is only an estimate, since a magnet's band edges may be other states in the two methods.", "The remaining notes are on the crystal's structure and ground state.", "r²SCAN binds monovalent Cu in halides too weakly against divalent Cu and the metal, by 0.3 to 0.5 eV for each Cu atom in our tests against measurement. So it makes the real CuCl, CuBr and CuI unstable, and halides with less Cu too stable.", "r²SCAN+rVV10 can choose the wrong magnetic order, or give one to a crystal that really has none."], "caution": "The crystal's structure or ground state is in some doubt; see the notes after the results.", "values": {"band_gap_eV": 0.66, "gap_type": "indirect", "least_direct_gap_eV": 0.77, "band_gap_with_spin_orbit_eV": 0.68, "sizes_of_the_largest_moments_within_atomic_spheres_μB": {"Au": 0.22}}, "structure": {"cell": {"a": 15.382, "b": 7.865, "c": 6.825, "beta": 96.3}, "sites": [["Cs", "4i", 0.1924, 0, 0.7238], ["Cu", "4i", 0.4773, 0, 0.2918], ["Au", "2a", 0, 0, 0], ["I", "4i", 0.3139, 0, 0.2478], ["I", "8j", 0.0739, 0.2442, 0.259]], "relaxed_in": "r²SCAN+rVV10", "starting_structure": "a calculated one from the Alexandria database"}, "ground_state": {"method": "r²SCAN+rVV10", "program": "dft", "energy_above_hull_meV_per_atom": 64, "band_gap_eV": 0.14, "band_gap_with_spin_orbit_eV": 0.15, "magnetic_order": "antiferromagnetic"}, "notes_on_the_results": {"notes": ["The gap with spin–orbit coupling is HSE06's, plus the 0.02 eV that the coupling adds to the gap in r²SCAN+rVV10 on this structure.", "The coupling changes the ground state's gap by at most a third, and on average narrows its direct gaps by under a third of the least one, so the bands are taken not to be inverted by it.", "The remaining notes are on the crystal's structure and ground state.", "The crystal's relaxation moved far from the starting structure.", "The ground state's band edges weren't searched for again with spin–orbit coupling, so its gap with that may be too wide."]}, "run_times": {"this_property": ["HSE06 single point with band energies, 2 runs (22 atoms, 12 k-points, spin-polarised): 2.8 min (bands at 8 k-points) and 4.2 min (bands at 7 k-points) on 32 vCPUs (Intel Xeon).", "PBEsol+U single point (22 atoms, 4 k-points, spin-polarised): 35 s on 4 vCPUs (Intel Xeon).", "HSE06 single point (22 atoms, 12 k-points, spin-polarised): 80 s on 32 vCPUs (Intel Xeon).", "Together these used 4.4 vCPU-hours."]}}